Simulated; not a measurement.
{"formula": "CaMg2Ge2", "space_group": "P4/nmm", "property": "plasma frequency and Fermi velocity", "method": {"name": "r²SCAN", "program": "The DFT code and BoltzTraP2 26.3.1", "known_error": "In our tests on 28 metals, its plasma frequencies missed the measured ones by 13% in the median and were mostly too high, most of all in the magnets Fe and FeSn, at 1.7 and 2.6 times the measured."}, "notes": ["The sums over the Fermi surface are at 300 K, without spin–orbit coupling. The plasma frequency is Drude's, unscreened. All electrons are taken to have one mean free path λ, which isn't calculated. Correlations that make electrons heavier are left out."], "caution": "Some of these results are doubtful; see the notes after them.", "values": {"plasma_frequency_eV": 4.78, "rms_fermi_velocity_1e5_m_per_s": 9.25, "resistivity_times_mean_free_path_1e-16_ohm_m2": 25.2, "lowest_plasma_frequency_eV": 0.83, "highest_plasma_frequency_eV": 5.82, "resistivity_times_mean_free_path_along_best_axis_1e-16_ohm_m2": 17.3, "resistivity_times_mean_free_path_along_worst_axis_1e-16_ohm_m2": 282}, "structure": {"origin_choice": 2, "cell": {"a": 4.452, "c": 11.256}, "sites": [["Ca", "2c", 0.25, 0.25, 0.2584], ["Mg", "2a", 0.75, 0.25, 0], ["Mg", "2c", 0.25, 0.25, 0.6331], ["Ge", "2b", 0.75, 0.25, 0.5], ["Ge", "2c", 0.25, 0.25, 0.8597]], "relaxed_in": "r²SCAN", "starting_structure": "a calculated one from the Open Quantum Materials Database"}, "ground_state": {"method": "r²SCAN", "program": "dft", "energy_above_hull_meV_per_atom": 98, "magnetic_order": "none"}, "notes_on_the_results": {"notes": ["The plasma frequency is 5.82 eV in the ab plane and 0.83 along c, with a root mean square of 4.78. On their own k-mesh, these sums have 0.23 states per eV and atom at the Fermi level.", "The resistivity times λ is 17.3 × 10⁻¹⁶ Ω m² in the ab plane and 282 along c, with a harmonic mean of 25.2.", "A check of the slopes at some points suggests that the interpolation makes the plasma frequency about 3% too high.", "The remaining notes are on the crystal's structure and ground state.", "Another structure of this formula, one built by analogy with a form of CaZn₂Ge₂, in space group I4/mmm, lies 54 meV per atom below the crystal."]}, "run_times": {"this_property": ["r²SCAN single point with band energies (10 atoms, 196 k-points, bands at 45 k-points): 23 s on 4 vCPUs (Intel Xeon).", "r²SCAN single point with band energies, 16 runs (10 atoms, 196 k-points): from 6 s (bands at 105 k-points) to 66 s (bands at 2,700 k-points) on 16 vCPUs, summing to 6.2 min.", "BoltzTraP2, band interpolation and Boltzmann transport, 5 runs (10 atoms, 5 bands): from 4 s (45 irreducible k-points) to 16 s (1,518 irreducible k-points) on 4 vCPUs (AMD EPYC), summing to 39 s.", "BoltzTraP2, band interpolation and Boltzmann transport, 2 runs (10 atoms, 5 bands): 61 s (3,927 irreducible k-points) and 9.4 min (10,800 irreducible k-points) on 32 vCPUs.", "Together these used 7.3 vCPU-hours."]}}